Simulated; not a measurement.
{"formula": "Sc4As3", "space_group": "I-43d", "property": "plasma frequency and Fermi velocity", "method": {"name": "r²SCAN", "program": "The DFT code and BoltzTraP2 26.3.1", "known_error": "In our tests on 28 metals, its plasma frequencies missed the measured ones by 13% in the median and were mostly too high, most of all in the magnets Fe and FeSn, at 1.7 and 2.6 times the measured."}, "notes": ["BoltzTraP2 interpolated the bands from 84 irreducible k-points. The sums over the Fermi surface are at 300 K, without spin–orbit coupling. The plasma frequency is Drude's, unscreened. All electrons are taken to have one mean free path λ, which isn't calculated. Correlations that make electrons heavier are left out.", "These are the figures of the magnetic order that is given, and can change much with that order."], "caution": "The crystal's structure or ground state is in some doubt; see the notes after the results.", "structure": {"cell": {"a": 8.181}, "sites": [["Sc", "16c", 0.0698, 0.0698, 0.0698], ["As", "12a", 0.375, 0, 0.25]], "relaxed_in": "r²SCAN", "starting_structure": "a calculated one, made by putting other elements into a structure from the Materials Project or the Crystallography Open Database and relaxing it with the learned potential PET-OMat"}, "values": {"plasma_frequency_eV": 1.5, "rms_fermi_velocity_1e5_m_per_s": 1.65, "resistivity_times_mean_free_path_1e-16_ohm_m2": 40.7, "spin_polarisation_of_current_percent": 25}, "ground_state": {"method": "r²SCAN", "program": "dft", "energy_above_hull_meV_per_atom": 46, "magnetic_order": "ferromagnetic"}, "notes_on_the_results": {"notes": ["The mean plasma frequency is 1.19 eV for the majority spin and 0.92 eV for the minority spin, which add in squares. In these sums the two spins have 0.19 and 0.43 states per eV and atom, with root-mean-square velocities of 2.34 and 1.22 × 10⁵ m/s. With one relaxation time, the current's spin polarisation is 25%, in favour of the majority spin.", "The remaining notes are on the crystal's structure and ground state.", "DFT often gives a metal weak moments that the real one lacks, so this one's may not be real."]}, "run_times": {"this_property": ["r²SCAN single point with band energies, 5 runs (14 atoms, 7×7×7 k-mesh, spin-polarised): from 17 s (bands at 20 k-points) to 95 s (bands at 320 k-points) on 16 vCPUs (AMD EPYC), summing to 3.9 min.", "BoltzTraP2, band interpolation and Boltzmann transport, 3 runs (14 atoms, 15 bands): from 3 s (20 irreducible k-points) to 4 s (84 irreducible k-points) on 4 vCPUs (AMD EPYC), summing to 11 s.", "Together these used 63 vCPU-minutes."]}}